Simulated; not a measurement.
{"formula": "Pd2Se3", "space_group": "Cmcm", "property": "phonon spectrum", "method": {"name": "harmonic phonons by finite displacements in r²SCAN+rVV10", "program": "The DFT code for the forces and phonopy 4.13 for the interpolation, with our own scripts for the force constants and sums", "known_error": "In our tests of r²SCAN on insulators without moments, the highest optical frequency at Γ, without any longitudinal shift, was typically 1.3% from the measured one (91 crystals) and the entropy at 298 K 1.2% (62), with nine in ten within about 6 and 4%, but one soft polar mode was 30% too low."}, "notes": ["The force constants are from frozen waves at 6 distinct wavevectors, on a superlattice that is at least 11 Å across.", "The LO–TO splitting is from Born charges and ε∞ found by perturbation theory with r²SCAN.", "The sums over the modes are given whether or not the crystal survives to each temperature, and leave out anharmonicity and thermal expansion.", "An instability between the calculated wavevectors could be missed, as could a weak one to a uniform strain.", "The Debye temperature is that of a Debye spectrum with the same mean frequency, and can lie far from the usual one, which rests on the sound waves.", "The dispersion's lines are in the reciprocal axes of the conventional cell, and run from Γ up to the wave that doubles the primitive cell. A point with * is interpolated, which is least sure for the lowest branches, and can make a real mode imaginary. At ζ = 0 the longitudinal modes have their shift for that direction.", "Wavevectors q are in the reciprocal axes of the conventional cell. After ≡ comes the shortest equivalent one."], "caution": "Some of these results are doubtful; see the notes after them.", "structure": {"cell": {"a": 6.091, "b": 12.762, "c": 5.851}, "sites": [["Pd", "8d", 0.25, 0.25, 0], ["Se", "4c", 0, 0.1435, 0.25], ["Se", "8g", 0.1949, 0.4011, 0.25]], "relaxed_in": "r²SCAN+rVV10", "starting_structure": "a calculated one from the Open Quantum Materials Database"}, "values": {"has_imaginary_modes": false, "highest_frequency_cm-1": 264, "optical_frequencies_at_gamma_cm-1": [53, 54, 85, 86, 89, 117, 122, 131, 139, 144, 148, 150, 160, 167, 172, 179, 204, 206, 207, 210, 213, 222, 231, 246, 247, 257, 262], "frequencies_at_zone_boundary_cm-1": {"q = (1, 0, 0) ≡ (0, 1, 0)": [13, 20, 38, 47, 50, 85, 87, 97, 114, 124, 128, 138, 144, 146, 146, 159, 172, 177, 179, 202, 204, 207, 209, 212, 222, 231, 243, 249, 255, 264], "q = (1/2, 1/2, 0)": [34, 38, 48, 48, 77, 84, 100, 101, 110, 111, 128, 129, 133, 138, 147, 148, 177, 183, 198, 200, 202, 202, 214, 215, 225, 229, 246, 246, 259, 260], "q = (1/2, 1/2, 1/2)": [41, 41, 63, 63, 71, 71, 94, 94, 98, 98, 128, 128, 142, 142, 165, 165, 172, 172, 186, 186, 215, 215, 218, 218, 233, 233, 234, 234, 259, 259], "q = (0, 0, 1/2)": [44, 44, 55, 55, 68, 68, 96, 96, 111, 111, 117, 117, 134, 134, 161, 161, 180, 180, 194, 194, 204, 204, 221, 221, 229, 229, 237, 237, 259, 259], "q = (1, 0, 1/2) ≡ (0, 1, 1/2)": [48, 48, 58, 58, 73, 73, 94, 94, 109, 109, 117, 117, 133, 133, 166, 166, 177, 177, 192, 192, 206, 206, 221, 221, 229, 229, 233, 233, 259, 259]}, "dispersion_cm-1": {"(ζ, 0, 0)": {"ζ = 0": [0, 0, 0, 53, 54, 85, 86, 89, 117, 122, 133, 139, 144, 150, 152, 160, 167, 172, 179, 204, 206, 207, 210, 213, 222, 231, 247, 247, 257, 262], "ζ = 1/2*": [36, 36, 44, 51, 78, 83, 100, 102, 110, 112, 128, 131, 134, 136, 147, 149, 178, 182, 198, 200, 202, 203, 214, 215, 225, 228, 245, 247, 259, 260], "ζ = 1": [13, 20, 38, 47, 50, 85, 87, 97, 114, 124, 128, 138, 144, 146, 146, 159, 172, 177, 179, 202, 204, 207, 209, 212, 222, 231, 243, 249, 255, 264]}, "(0, ζ, 0)": {"ζ = 0": [0, 0, 0, 53, 54, 85, 86, 89, 117, 122, 131, 139, 144, 148, 151, 160, 167, 172, 179, 204, 206, 207, 210, 213, 222, 231, 246, 248, 257, 262], "ζ = 1/2*": [10, 17, 27, 50, 51, 85, 86, 93, 115, 123, 130, 139, 145, 145, 148, 159, 170, 176, 178, 204, 205, 206, 210, 213, 222, 231, 245, 248, 256, 263], "ζ = 1": [13, 20, 38, 47, 50, 85, 87, 97, 114, 124, 128, 138, 144, 146, 146, 159, 172, 177, 179, 202, 204, 207, 209, 212, 222, 231, 243, 249, 255, 264]}, "(0, 0, ζ)": {"ζ = 0": [0, 0, 0, 53, 54, 85, 86, 89, 117, 122, 131, 139, 144, 148, 151, 160, 167, 172, 179, 204, 206, 207, 210, 213, 222, 231, 246, 248, 257, 262], "ζ = 1/4*": [13, 32, 48, 58, 61, 76, 77, 94, 116, 119, 122, 137, 138, 143, 148, 161, 169, 185, 187, 195, 202, 209, 212, 220, 227, 228, 241, 244, 258, 261], "ζ = 1/2": [44, 44, 55, 55, 68, 68, 96, 96, 111, 111, 117, 117, 134, 134, 161, 161, 180, 180, 194, 194, 204, 204, 221, 221, 229, 229, 237, 237, 259, 259]}}, "density_of_states": {"bin_width_cm-1": 20, "percent_of_modes": [1, 4, 8, 6, 6, 8, 11, 7, 8, 8, 11, 11, 8, 2]}, "mean_frequency_cm-1": 154, "mean_frequency_by_element_cm-1": {"Pd": 145, "Se": 160}, "debye_temperature_of_the_mean_frequency_K": 295, "widest_gap_cm-1": 6, "branch_groups": [{"branches": 28, "range_cm-1": [0, 249], "kinetic_energy_percent": {"Se": 57, "Pd": 43}}, {"branches": 2, "range_cm-1": [255, 264], "kinetic_energy_percent": {"Se": 98}}], "zero_point_energy_meV_per_atom": 28.6, "vibrational_free_energy_meV_per_atom": {"50 K": 28, "100 K": 23, "200 K": 1, "298 K": -32, "600 K": -176, "1000 K": -426}, "vibrational_entropy_J_per_K_mol_atoms": {"50 K": 5.1, "100 K": 13.7, "200 K": 27.4, "298 K": 36.6, "600 K": 53.5, "1000 K": 66.2}, "isochoric_heat_capacity_J_per_K_mol_atoms": {"50 K": 8.3, "100 K": 16.6, "200 K": 22.2, "298 K": 23.6, "600 K": 24.6, "1000 K": 24.8}, "isochoric_specific_heat_at_298_K_J_per_g_K": 0.263, "mean_on_site_force_constant_N_per_m": {"Pd": 163, "Se": 140}, "rms_displacement_along_one_axis_at_298_K_Å": {"Pd": 0.114, "Se": 0.119}, "rms_displacement_along_one_axis_at_0_K_Å": {"Pd": 0.04, "Se": 0.044}, "rms_displacement_by_axis_at_298_K_Å": {"Pd": {"a": 0.106, "b": 0.132, "c": 0.101}, "Se": {"a": 0.112, "b": 0.125, "c": 0.119}}}, "ground_state": {"method": "r²SCAN+rVV10", "program": "dft", "energy_above_hull_meV_per_atom": 27, "magnetic_order": "none"}, "notes_on_the_results": {"notes": ["The optical frequencies at Γ are without the shift of the longitudinal modes, which takes none above the highest.", "The zone's boundary is listed only where a wave doubles the cell. The softest mode there has 52% of its kinetic energy on Se and 48% on Pd, and moves the atoms mostly along c.", "The displacements are rough, since they rest on long waves that slide layers, chains or molecules past one another.", "The remaining notes are on the crystal's structure and ground state.", "In r²SCAN+rVV10, a gap as narrow as this crystal's is often half the real one, or less."]}, "run_times": {"this_property": ["r²SCAN+rVV10 single point (10 atoms, 256 k-points): 53 s on 4 vCPUs (Intel Xeon).", "r²SCAN+rVV10 single point, 46 runs: from 13 s (10 atoms, 256 k-points) to 2.8 min (20 atoms, 128 k-points) on 16 vCPUs, summing to 36 min.", "r²SCAN DFPT permittivity and Born charges with their ground state (10 atoms, 200 k-points, further k-points of its own for the field's response): 64 s on 16 vCPUs (AMD EPYC).", "phonopy, phonon spectrum and thermal properties from given force constants (10 atoms): 3 s on 4 vCPUs (AMD EPYC).", "phonopy, phonon density of states from given force constants (10 atoms): 2 s on 4 vCPUs (AMD EPYC).", "phonopy, phonon dispersion from given force constants (10 atoms): 1 s on 4 vCPUs (AMD EPYC).", "Together these used 9.9 vCPU-hours."]}}